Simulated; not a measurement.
{"formula": "LiSr2CeSe4", "space_group": "P2/m", "property": "band gap", "method": {"name": "HSE06, without phonons or spin–orbit coupling", "program": "dft", "known_error": "We have no test on such magnets, and in our tests on 44 magnetic insulators of 3d metals HSE06 missed the measured gap by 0.7 eV on average."}, "notes": ["Whether the gap is direct is judged in the zone of the magnetic cell, which is twice as large as the crystal's primitive cell and folds its bands.", "The remaining notes are on the crystal's structure and ground state.", "r²SCAN leaves the 4f electron of trivalent Ce at the Fermi level, which can make an insulator a metal. A partly filled 4f shell has several states in r²SCAN, and a calculation can end in one that is up to 0.1 eV per atom above the lowest.", "r²SCAN+rVV10 can choose the wrong magnetic order, or give one to a crystal that really has none."], "caution": "The crystal's structure or ground state is in some doubt; see the notes after the results.", "structure": {"cell": {"a": 7.357, "b": 4.334, "c": 7.426, "beta": 108.96}, "sites": [["Li", "1a", 0, 0, 0], ["Sr", "1f", 0, 0.5, 0.5], ["Sr", "1g", 0.5, 0, 0.5], ["Ce", "1e", 0.5, 0.5, 0], ["Se", "2m", 0.2514, 0, 0.7647], ["Se", "2n", 0.2482, 0.5, 0.237]], "relaxed_in": "r²SCAN+rVV10", "starting_structure": "a calculated one from the Alexandria database"}, "values": {"band_gap_eV": 2.24, "gap_type": "direct", "least_direct_gap_eV": 2.24}, "ground_state": {"method": "r²SCAN+rVV10", "program": "dft", "energy_above_hull_meV_per_atom": 50, "band_gap_eV": 0.63, "magnetic_order": "antiferromagnetic", "kind_of_order_is_decided_in_this_method": false}, "notes_on_the_results": {"notes": ["The remaining notes are on the crystal's structure and ground state.", "The magnetic order is undecided, since the states that were compared may fill their orbitals differently."]}, "run_times": {"this_property": ["HSE06 single point with band energies (16 atoms, 18 k-points, bands at 7 k-points, spin-polarised): 14 min on 16 vCPUs (Intel Xeon)."]}}